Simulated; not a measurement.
{"material": "amorphous Ta₆₇Ga₁₉Ba₁₄ oxide", "nominal_atomic_percent": {"Ba": 4.52, "Ga": 6.13, "O": 67.74, "Ta": 21.61}, "how_its_cells_were_made": "The learned potential PET-MAD-S 1.6 cooled 6 melts of about 101 atoms (starting temperature 3900 to 4500 K) at 85 to 99 K/ps, with its pressure corrected to DFT's, to 45% of their starting temperature, and then to 300 K in a few ps. VASP, in r²SCAN+rVV10 without spin, then relaxed each glass's atoms and volume at 0 K. Springs kept the hot anions from pairing. So fast a quench leaves more disorder than a real glass has, and the composition may really crystallise or unmix.", "cell": "Number 1 of 6. One cell's values scatter about the glass's.", "atoms_in_the_cell": {"Ba": 5, "Ga": 6, "O": 69, "Ta": 22}, "structure": {"method": "A learned potential's quench, last relaxed in r²SCAN+rVV10 by our DFT code.", "cubic_cell_side_angstrom": 11.1, "positions_angstrom": {"Ba": [[9.93, 0.59, 2.15], [3.05, 8.1, 5.21], [8.17, 8.55, 6.66], [2.98, 0.28, 2.7], [0.71, 3.89, 8.46]], "Ga": [[4.45, 9.0, 9.09], [6.65, 5.29, 10.54], [7.79, 1.63, 4.72], [9.97, 8.3, 3.81], [5.56, 5.98, 4.0], [6.01, 0.91, 7.36]], "O": [[8.2, 5.16, 9.49], [6.68, 2.78, 3.52], [8.42, 5.26, 1.05], [8.18, 8.55, 3.17], [4.96, 9.93, 4.15], [9.42, 2.73, 8.6], [10.57, 4.63, 11.01], [2.01, 10.42, 5.63], [9.81, 0.44, 7.12], [7.03, 2.21, 8.27], [8.06, 3.09, 5.93], [9.93, 7.15, 5.25], [9.43, 3.31, 2.04], [5.15, 4.55, 5.41], [7.21, 9.86, 0.97], [7.8, 0.27, 10.19], [0.37, 8.8, 2.85], [1.37, 6.51, 4.19], [4.01, 3.27, 3.16], [4.08, 5.99, 2.84], [3.52, 1.9, 5.43], [2.91, 2.09, 8.17], [2.85, 8.64, 8.14], [3.11, 3.97, 9.64], [2.96, 0.12, 10.12], [3.68, 5.94, 7.57], [4.18, 7.59, 10.36], [9.64, 1.76, 4.45], [11.07, 9.01, 7.3], [10.21, 9.94, 4.85], [1.27, 4.74, 2.0], [2.48, 7.8, 1.39], [10.97, 6.87, 0.74], [1.34, 11.08, 8.07], [1.81, 6.36, 9.48], [1.16, 6.66, 6.87], [0.91, 8.95, 10.06], [4.56, 9.25, 1.56], [10.58, 4.48, 3.92], [8.48, 7.56, 0.25], [8.56, 8.75, 9.1], [1.05, 2.02, 3.25], [7.54, 0.01, 3.75], [5.65, 8.03, 7.94], [9.56, 6.55, 2.74], [5.97, 7.74, 2.78], [10.11, 11.1, 9.76], [7.5, 1.77, 1.08], [5.5, 5.45, 9.14], [3.69, 5.49, 0.47], [7.04, 5.38, 3.08], [5.47, 0.38, 1.94], [1.08, 4.04, 5.78], [0.83, 1.46, 6.06], [1.19, 10.58, 0.87], [5.04, 1.77, 10.46], [5.4, 10.22, 10.04], [9.89, 4.86, 6.92], [4.41, 11.08, 7.35], [1.13, 1.83, 10.27], [6.2, 6.67, 0.64], [7.44, 10.92, 7.53], [5.5, 7.1, 5.44], [3.0, 2.79, 0.86], [6.07, 1.49, 5.59], [7.21, 5.56, 7.08], [6.17, 3.99, 0.63], [10.05, 9.46, 0.75], [10.51, 6.83, 8.98]], "Ta": [[0.18, 2.7, 4.68], [7.47, 3.46, 1.85], [7.7, 6.97, 2.03], [0.78, 8.53, 1.05], [3.57, 5.76, 9.58], [10.41, 4.99, 1.96], [2.78, 0.76, 6.83], [0.1, 10.6, 6.28], [5.5, 6.33, 7.22], [0.99, 11.02, 10.05], [0.22, 5.82, 5.37], [3.07, 4.38, 1.87], [8.62, 9.57, 10.69], [4.44, 7.46, 1.28], [8.36, 4.02, 7.46], [3.15, 2.04, 10.14], [6.12, 0.41, 0.13], [8.68, 0.96, 8.54], [5.0, 2.87, 4.7], [6.28, 9.91, 2.93], [1.12, 7.85, 8.38], [9.61, 6.16, 10.42]]}}, "density": {"method": "The volume that VASP's r²SCAN+rVV10 gave after the learned potential's quench.", "known_error": "It was 4% from the measured density (root mean square) in 45 oxide glasses and dense films.", "g_per_cm3": 7.52}, "thermal_conductivity": {"method": "Calculated by the harmonic theory of Allen and Feldman, in r²SCAN+rVV10 without spin, by our plane-wave PAW DFT code. That relaxed the cell's atoms again at its volume, to 0.003 eV/Å, and found its force constants by perturbation theory, at 500 eV and Γ. They were interpolated to 4×4×4 wavevectors, with the long-ranged forces of the Born charges. A mode's diffusivity sums its couplings to the others by the heat flux, and we gave that sum's delta function a Gaussian's standard deviation of 1 meV, which is four spacings of the lower half of the modes. The modes have Bose–Einstein statistics, and the structure is frozen at every temperature. Anharmonicity, the long free paths of sound waves, any electrons' heat and a film's interfaces are left out.", "known_error": "It usually reads low, and it failed its check on films. For about 55 bulk oxide glasses at room temperature, it gave a median 0.8 of the measured value, and 0.65 to 1.1 for eight in ten. About a quarter of those were measured as diffusivities, which we multiplied by our own heat capacities. For 19 oxide and nitride films the median was 0.8 too, but that range was 0.5 to 1.6, and it predicted the changes between one laboratory's films no better than assuming none. In–Zn and In–Ga–Zn oxides read 0.45 to 0.75, and no oxide of Hf or Zr could be checked. Other temperatures are nearly unchecked, and the cold values can be much lower still, as Si₃N₄'s was at 100 K.", "at_300_k_w_per_m_k": 0.702, "along_x_y_and_z_at_300_k_w_per_m_k": [0.74, 0.693, 0.675], "by_temperature_w_per_m_k": {"100 K": 0.367, "150 K": 0.493, "200 K": 0.585, "250 K": 0.653, "300 K": 0.702, "400 K": 0.767, "500 K": 0.804, "600 K": 0.827}}, "dielectric_response": {"method": "Perturbation theory in r²SCAN+rVV10 by our DFT code, on a shifted 2×2×2 mesh, with the ions' part from the harmonic modes at Γ. One soft mode can dominate that part in a cell.", "known_error": "These weren't themselves checked against measurements. In 356 oxide cells both constants were a median 2% above those of a method in VASP, whose static constant erred by about 25% against measured oxides. That one was 1.6 to 1.8 times too high for five of nine films with much La or Zr, and only 0.4 to 0.6 of the four highest measured constants, those of Nb₂O₅, SrTa₂O₆, LaLuO₃ and a bismuth borate.", "electronic_dielectric_constant": 4.22, "static_dielectric_constant": 19.1, "mean_born_charges_e": {"Ba": 2.92, "Ga": 3.35, "O": -2.39, "Ta": 5.93}}, "run_times": ["r²SCAN+rVV10 relaxation, perturbation theory with a field and Allen–Feldman sums in our DFT code (102 atoms): 565 s on 16 vCPUs (AMD EPYC)."]}